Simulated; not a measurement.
{"formula": "CaMgSi2", "space_group": "Pnma", "property": "electric field gradients and quadrupole couplings", "method": {"name": "r²SCAN", "program": "dft", "known_error": "In our tests on 74 crystals, 83 quadrupole couplings of various elements lay typically 10% from the measured ones, and within 25% four times in five, though small ones can be far off."}, "notes": ["The gradients are for atoms at rest. Vzz is the tensor's principal value of largest size. A coupling is the size of eQVzz/h, for the isotope's tabulated quadrupole moment Q (Stone, IAEA, INDC(NDS)-0833, 2021). A site's number counts its element's sites in the structure's order."], "caution": "Some of these results are doubtful; see the notes after them.", "structure": {"cell": {"a": 13.898, "b": 4.342, "c": 11.227}, "sites": [["Ca", "4c", 0.0615, 0.25, 0.2369], ["Ca", "4c", 0.3059, 0.25, 0.4721], ["Mg", "4c", 0.0598, 0.25, 0.5569], ["Mg", "4c", 0.3066, 0.25, 0.1762], ["Si", "4c", 0.0345, 0.25, 0.9752], ["Si", "4c", 0.105, 0.25, 0.7871], ["Si", "4c", 0.2799, 0.25, 0.7687], ["Si", "4c", 0.3655, 0.25, 0.9499]], "relaxed_in": "r²SCAN", "starting_structure": "a calculated one from the Alexandria database"}, "values": {"sites": {"Ca1": {"Vzz_1e21_V_per_m2": -0.95, "asymmetry": 0.12, "isotope": "43Ca", "quadrupole_coupling_size_MHz": 0.936, "highest_NQR_line_MHz": 0.2}, "Ca2": {"Vzz_1e21_V_per_m2": 1.02, "asymmetry": 0.32, "isotope": "43Ca", "quadrupole_coupling_size_MHz": 1.01, "highest_NQR_line_MHz": 0.214}, "Mg1": {"Vzz_1e21_V_per_m2": -0.47, "asymmetry": 0.38, "Vzz_axis": "at 53° to its shortest bond (to Si)", "isotope": "25Mg", "quadrupole_coupling_size_MHz": 2.28, "highest_NQR_line_MHz": 0.667}, "Mg2": {"Vzz_1e21_V_per_m2": 0.62, "asymmetry": 0.97, "Vzz_axis": "at 73° to its shortest bond (to Si)", "isotope": "25Mg", "quadrupole_coupling_size_MHz": 3.0, "highest_NQR_line_MHz": 0.797}, "Si1": {"Vzz_1e21_V_per_m2": -2.88, "asymmetry": 0.99}, "Si2": {"Vzz_1e21_V_per_m2": 2.15, "asymmetry": 0.27}, "Si3": {"Vzz_1e21_V_per_m2": 2.52, "asymmetry": 0.83}, "Si4": {"Vzz_1e21_V_per_m2": 1.87, "asymmetry": 0.18}}}, "ground_state": {"method": "r²SCAN", "program": "dft", "energy_above_hull_meV_per_atom": 15, "magnetic_order": "none"}, "notes_on_the_results": {"notes": ["At Mg1, a coarser mesh of k-points changes the gradient by 10%.", "At Ca1, Ca2, Si1, Si2, Si3 and Si4, a coarser mesh of k-points may change the gradient by up to a quarter, or by 0.04 × 10²¹ V/m² where it is small.", "Where the asymmetry is near 1, Vzz's sign and axis say little."]}, "run_times": {"this_property": ["r²SCAN single point with electric field gradients, 2 runs (32 atoms): 17 s (84 k-points) and 25 s (162 k-points) on 16 vCPUs (Intel Xeon)."]}}